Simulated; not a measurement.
{"formula": "NaO3", "space_group": "Imm2", "property": "electric field gradients and quadrupole couplings", "method": {"name": "r²SCAN", "program": "dft", "known_error": "In our tests on 74 crystals, none a known magnet or with a U, 83 quadrupole couplings lay typically 10% from the measured ones, but small ones can be far off, and in four salts with nearly degenerate d orbitals Fe's Mössbauer splittings were mostly 1.6 to 3 times too large."}, "notes": ["The gradients are for atoms at rest. Vzz is the tensor's principal value of largest size. A coupling is the size of eQVzz/h, for the isotope's tabulated quadrupole moment Q (Stone, IAEA, INDC(NDS)-0833, 2021). A site's number counts its element's sites in the structure's order.", "The gradients are those of the magnetic state, whose order, uneven filling of the orbitals or slight distortion can give a site a gradient or an asymmetry that the structure's symmetry forbids. Where it makes a site's atoms differ, the largest is given. An NQR line leaves out the hyperfine field of that order, which would split it.", "The remaining notes are on the crystal's structure and ground state.", "r²SCAN can choose the wrong magnetic order, or give one to a crystal that really has none."], "caution": "The crystal's structure or ground state is in some doubt; see the notes after the results.", "structure": {"cell": {"a": 3.433, "b": 5.307, "c": 5.684}, "sites": [["Na", "2a", 0, 0, 0], ["O", "2a", 0, 0, 0.4871], ["O", "4d", 0, 0.21, 0.6186]], "relaxed_in": "r²SCAN", "starting_structure": "a measured one from the Crystallography Open Database"}, "values": {"sites": {"Na": {"Vzz_1e21_V_per_m2": 0.28, "asymmetry": 0.63, "Vzz_axis": "along c", "isotope": "23Na", "quadrupole_coupling_size_MHz": 0.693, "highest_NQR_line_MHz": 0.369}, "O1": {"Vzz_1e21_V_per_m2": 18.6, "asymmetry": 0.67, "isotope": "17O", "quadrupole_coupling_size_MHz": 11.5, "highest_NQR_line_MHz": 3.22}, "O2": {"Vzz_1e21_V_per_m2": 29.1, "asymmetry": 0.45, "isotope": "17O", "quadrupole_coupling_size_MHz": 18.0, "highest_NQR_line_MHz": 5.22}}}, "ground_state": {"method": "r²SCAN", "program": "dft", "energy_above_hull_meV_per_atom": 31, "magnetic_order": "antiferromagnetic"}, "notes_on_the_results": {"notes": ["The remaining notes are on the crystal's structure and ground state.", "Where a spin is spread over several atoms, as here, the gap in r²SCAN was typically about half of HSE06's in our tests."]}, "run_times": {"this_property": ["r²SCAN single point with electric field gradients (8 atoms, 384 k-points, spin-polarised): 10 s on 16 vCPUs (AMD EPYC)."]}}